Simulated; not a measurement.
{"formula": "(C12H14N2)Cl2", "space_group": "P-1", "property": "orbital make-up of the electronic states", "method": {"name": "r²SCAN+rVV10, with Löwdin's projections of the states", "program": "our DFT code", "known_error": "In our tests on 61 crystals, our DFT code and VASP agreed within 0.05 eV on a centre and 1 point on a share nine times in ten, but another choice of orbitals often changes a share by 10 to 60% of itself, and typically moves a centre by 0.1 eV, or by 0.3 for an early metal's d and 0.7 for a metal's p."}, "notes": ["Our DFT code projects the states on free atoms' orbitals, made orthogonal by Löwdin's method, and our own script averages over energy, so counts and shares are approximate.", "A shell's centre is the mean energy of the middle 80% of its filled states, over all its element's atoms, and its marks are the means around their 10% and 90% points. Its count includes its share of the bonds, so a formally empty shell has one too.", "Energies are from the valence-band top, and states are counted down to −12 eV. A shell may have gaps between its marks, so its centre is a mean and needn't be a level. Weight in a distant band can pull a mark far out, and the centre too.", "The shares of the highest filled and the lowest empty state are means over any states that are degenerate with them. Those within 0.3 eV can differ, since a flatter band nearby can outweigh that state.", "The rest of the states lies in shells that aren't named, such as most elements' outer s, or in no orbital, as between the atoms.", "The remaining notes are on the crystal's structure and ground state.", "In a crystal of molecules, the gap in r²SCAN+rVV10 was typically 35 to 45% narrower than by G₀W₀ in our tests."], "caution": "Some of these results are doubtful; see the notes after them.", "values": {"filled_shells": {"C 2p": {"electrons_per_atom": 2.8, "centre_eV": -4.89, "lower_mark_eV": -9.4, "upper_mark_eV": -1.6}, "H 1s": {"electrons_per_atom": 0.6, "centre_eV": -5.48, "lower_mark_eV": -10.0, "upper_mark_eV": -2.9}, "N 2p": {"electrons_per_atom": 3.4, "centre_eV": -6.6, "lower_mark_eV": -10.8, "upper_mark_eV": -2.0}, "Cl 3p": {"electrons_per_atom": 5.7, "centre_eV": -0.32, "lower_mark_eV": -0.8, "upper_mark_eV": -0.1}}, "shares_within_0.3_eV_of_the_valence_band_top_percent": {"Cl 3p": 90, "C 2p": 8, "N 2p": 1, "the rest": 2}, "shares_within_0.3_eV_of_the_conduction_band_bottom_percent": {"C 2p": 72, "N 2p": 21, "H 1s": 2, "Cl 3p": 2, "the rest": 3}, "shares_of_the_highest_filled_state_percent": {"Cl 3p": 86, "C 2p": 12, "the rest": 1}, "shares_of_the_lowest_empty_state_percent": {"C 2p": 77, "N 2p": 18, "H 1s": 2, "the rest": 3}}, "structure": {"cell": {"a": 5.078, "b": 7.188, "c": 8.353, "alpha": 94.29, "beta": 102.86, "gamma": 98.97}, "sites": [["C", "2i", 0.0192, 0.4273, 0.0565], ["C", "2i", 0.0488, 0.7255, 0.7037], ["C", "2i", 0.0963, 0.5858, 0.8082], ["C", "2i", 0.1174, 0.1468, 0.2603], ["C", "2i", 0.1711, 0.7403, 0.5584], ["C", "2i", 0.2266, 0.1635, 0.1247], ["H", "2i", 0.0099, 0.7411, 0.4471], ["H", "2i", 0.1616, 0.035, 0.3364], ["H", "2i", 0.2243, 0.4858, 0.781], ["H", "2i", 0.2669, 0.2958, 0.925], ["H", "2i", 0.2836, 0.6263, 0.5403], ["H", "2i", 0.311, 0.8763, 0.5751], ["H", "2i", 0.3557, 0.0685, 0.0899], ["N", "2i", 0.1765, 0.3, 0.0272], ["Cl", "2i", 0.4705, 0.2214, 0.7612]], "relaxed_in": "r²SCAN+rVV10", "starting_structure": "a measured one from the Crystallography Open Database"}, "ground_state": {"method": "r²SCAN+rVV10", "program": "our DFT code", "energy_above_hull_meV_per_atom": 174, "magnetic_order": "none"}, "notes_on_the_results": {"notes": ["What a shell has below the lowest energy that is counted, as in the 2s bands of N, O and F, is left out, so its count can be short. That limit may run through a band here, so the marks and centres of N 2p may depend on it.", "The remaining notes are on the crystal's structure and ground state.", "Its volume ends 6% smaller than in the measured structure from which it began. The calculation leaves out thermal and zero-point expansion.", "Another structure of this formula, a measured one (COD 1556810) in space group P-1 too, made of separate Cl and C₁₂H₁₄N₂ groups whose atoms are bonded differently, lies 23 meV per atom below the crystal."]}, "run_times": {"this_property": ["Our DFT code, r²SCAN+rVV10 single point with density of states (30 atoms, 60 k-points, 672-point k-mesh for the density of states): 31 s on 16 vCPUs (AMD EPYC)."]}}